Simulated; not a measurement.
{"formula": "La4CmN5", "space_group": "I4", "property": "relaxed structure and formation energy", "method": {"name": "r²SCAN", "program": "dft", "known_error": "On compounds of Pa to Cm in our tests, with or without rVV10, it missed over 50 measured formation enthalpies by 0.07 to 0.08 eV per atom and 147 volumes by 2.2% on average."}, "notes": ["DFT took every step of the relaxation. No distortion of lower symmetry was looked for, except any that an order of spins or orbitals brings, so the crystal may be unstable against one.", "The values with spin–orbit coupling rest on a further run, with no atom moved and the spins started along c. All the others leave it out. With Pa to Cm we haven't tested the coupling's effect on the formation energy against measurement, and it can differ much between functionals and between programs.", "The hull is built from a list of measured and predicted phases of these elements, in the same method. Most of those were relaxed by a learned potential and then loosely by DFT, which in a few left the potential's cell as it was.", "In our tests the cohesive energies of Th to Cm missed by up to 1 eV per atom.", "The density takes Cm's mass number as 247.", "A label such as N1 counts that element's sites, in the structure's order.", "Our list of phases has no other structure of this formula, so none was compared.", "Nearly all the compounds of Cm from which the hull is built are copies of like elements' compounds, so a missing competing phase is likelier than usual.", "Curium has no stable isotope, so this crystal is radioactive.", "Its gap is called direct or indirect in the zone of the magnetic cell, which is twice as large as the crystal's primitive cell and folds its bands.", "Its two gaps alone don't show whether spin–orbit coupling has inverted the bands.", "With spin–orbit coupling a gap in r²SCAN is usually too narrow, unless the bands are inverted, so it needn't be nearer the real one than the gap without.", "r²SCAN can choose the wrong magnetic order, or give one to a crystal that really has none."], "caution": "Some of these results are doubtful; see the notes after them.", "structure": {"cell": {"a": 8.172, "c": 5.469}, "sites": [["La", "8c", 0.1015, 0.299, 0], ["Cm", "2a", 0, 0, 0.4954], ["N", "2a", 0, 0, 0.0763], ["N", "8c", 0.0965, 0.294, 0.5449]], "relaxed_in": "r²SCAN", "before_relaxation": {"source": "a guess, made by putting other elements into another crystal's structure, with its cell estimated from like compounds, by learned potentials and a fit to DFT's volumes", "space_group": "I4", "cell": {"a": 8.253, "c": 5.174}, "sites": [["La", "8c", 0.1009, 0.2995, 0], ["Cm", "2a", 0, 0, 0.4987], ["N", "2a", 0, 0, 0.0594], ["N", "8c", 0.0984, 0.2972, 0.5482]]}}, "values": {"formation_energy_eV_per_atom": -1.529, "energy_above_hull_meV_per_atom": 10, "cohesive_energy_eV_per_atom": 5.87, "band_gap_eV": 0.37, "gap_is_direct": true, "least_direct_gap_eV": 0.37, "density_g_per_cm3": 7.94, "volume_Å3_per_atom": 18.26, "magnetic_order": "antiferromagnetic", "kind_of_order_is_decided_in_this_method": true, "net_moment_μB_per_formula_unit": 0.0, "formation_energy_with_spin_orbit_eV_per_atom": -1.531, "band_gap_with_spin_orbit_eV": 0.19, "dimensions_of_bonding": 3, "is_polar": true, "nearest_neighbours_Å": {"Cm–N": 2.29, "La–N": 2.49}, "neighbours": {"La": "6 N at 2.49 to 2.98 Å, 3 Cm (1 at 3.65, 1 at 3.74 and 1 at 3.78 Å) and 9 La at 3.65 to 3.77 Å [LaN₆ octahedron, uneven bonds, angles 80 to 98°]", "Cm": "6 N (1 at 2.29, 4 at 2.54 and 1 at 3.18 Å) and 12 La (4 at 3.65, 4 at 3.74 and 4 at 3.78 Å) [CmN₆ octahedron, uneven bonds, angles 84 to 96°]", "N1": "2 Cm at 2.29 and 3.18 Å and 4 La at 2.61 Å", "N2": "5 La at 2.49 to 2.98 Å and 1 Cm at 2.54 Å"}, "lowest_mixture_of_other_formulas": [{"formula": "LaN", "space_group": "I4mm", "share_of_atoms": 0.8, "formation_energy_eV_per_atom": -1.531, "structure_is_from": "our own calculations"}, {"formula": "CmN", "space_group": "Fm-3m", "share_of_atoms": 0.2, "formation_energy_eV_per_atom": -1.573, "structure_is_by_analogy": true}], "energy_above_that_mixture_meV_per_atom": 10}, "notes_on_the_results": {"notes": ["Through its 6 N, La shares edges with 9 La and 3 Cm, and corners with 5 La (La–N–La 162 to 178°) and 1 Cm. Through its 6 N, Cm shares edges with 12 La, and corners with 4 La and 2 Cm (Cm–N–Cm 180°).", "The formation energy is relative to double hcp La, antiferromagnetic distorted double hcp Cm and N₂ molecules.", "The LaN in the mixture lies 12 meV per atom below a measured form, which is in space group Fm-3m (COD 1537959).", "The relaxed crystal is itself among the listed phases, one built by analogy with a form of La₄NdN₅.", "In r²SCAN, a gap as narrow as this crystal's is often half the real one, or less."]}, "run_times": {"relaxation_and_ground_state": ["r²SCAN single point, 7 runs (spin-polarised): from 26 s (10 atoms, 48 k-points) to 2.0 min (10 atoms, 256 k-points) on 4 vCPUs (Intel Xeon), summing to 6.6 min.", "r²SCAN single point, 3 runs (20 atoms, spin-polarised): from 12 s (48 k-points, light settings) to 50 s (96 k-points, light settings) on 16 vCPUs, summing to 1.7 min.", "r²SCAN relaxation (10 atoms, 256 k-points, spin-polarised, 8 steps): 56 s on 16 vCPUs (AMD EPYC).", "r²SCAN single point with band energies, 4 runs (20 atoms, spin-polarised): from 12 s (45 k-points, bands at 10 k-points) to 1.8 min (128 k-points, bands at 69 k-points) on 16 vCPUs, summing to 2.5 min.", "r²SCAN+SOC single point with band energies, 2 runs (20 atoms, 45 k-points): 66 s (bands at 10 k-points) and 14 min (with a search for the band edges over many further k-points) on 16 vCPUs.", "Together these used 5.7 vCPU-hours."]}}